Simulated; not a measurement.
{"formula": "Pd12Pt6Sn", "space_group": "R-3", "property": "electric field gradients and quadrupole couplings", "method": {"name": "r²SCAN", "program": "our DFT code", "known_error": "These runs use our DFT code's usual PAW data, as the ground state did."}, "notes": ["The gradients are for atoms at rest. Vzz is the tensor's principal value of largest size. A coupling is the size of eQVzz/h, for the isotope's tabulated quadrupole moment Q (Stone, IAEA, INDC(NDS)-0833, 2021). A site's number counts its element's sites in the structure's order.", "Spin–orbit coupling is left out, which can move the gradients at and beside Pt and Sn. In our tests it moved some heavy elements' by next to nothing, and Bi's in Bi₂Se₃ by over half.", "We haven't compared a gradient at Pt with measurement, so the known error doesn't cover it.", "The gradients are those of the magnetic state, whose order, uneven filling of the orbitals or slight distortion can give a site a gradient or an asymmetry that the structure's symmetry forbids. Where it makes a site's atoms differ, the largest is given. An NQR line leaves out the hyperfine field of that order, which would split it."], "caution": "Some of these results are doubtful; see the notes after them.", "structure": {"cell": {"a": 12.117, "c": 6.821}, "sites": [["Pd", "18f", 0.0173, 0.1402, 0.6655], ["Pd", "18f", 0.0697, 0.5598, 0.6683], ["Pt", "18f", 0.0358, 0.2821, 0.3287], ["Sn", "3a", 0, 0, 0]], "relaxed_in": "r²SCAN", "starting_structure": "a guess, made by putting other elements into another crystal's structure, and relaxing or resizing it with learned potentials"}, "values": {"sites": {"Pd1": {"Vzz_1e21_V_per_m2": 1.83, "asymmetry": 0.9, "isotope": "105Pd", "quadrupole_coupling_size_MHz": 29.2, "highest_NQR_line_MHz": 7.85}, "Pd2": {"Vzz_1e21_V_per_m2": -1.26, "asymmetry": 0.79, "isotope": "105Pd", "quadrupole_coupling_size_MHz": 20.2, "highest_NQR_line_MHz": 5.52}, "Pt": {"Vzz_1e21_V_per_m2": -2.05, "asymmetry": 0.52, "Vzz_axis": "at 51° to its shortest bond (to Pd)"}, "Sn": {"Vzz_1e21_V_per_m2": null}}}, "ground_state": {"method": "r²SCAN", "program": "our DFT code", "energy_above_hull_meV_per_atom": 6, "magnetic_order": "ferromagnetic", "kind_of_order_is_decided_in_this_method": false}, "notes_on_the_results": {"notes": ["In 10²¹ V/m², Vzz comes out as −0.04 (asymmetry 0.00) at Sn. That isn't given as a value, since it changes much with the k-points.", "At Pt, a coarser mesh of k-points changes the gradient by 7%.", "By Löwdin's projections in our DFT code, Pt's d orbitals hold 8.97 electrons, and dxy + dx²−y² − (dxz + dyz)/2 − dz² is −0.04, with z along the axis of Vzz. These counts move charge from anions to cations, so they compare only between sites with like neighbours, and to about 0.03 electron. A positive imbalance makes Vzz more positive, but uneven p orbitals, which aren't counted, often outweigh it.", "The gradient at Pd1, Pd2 and Pt is what is left of large parts that cancel. In our repeats of gradients over 0.3 × 10²¹ V/m² that passed our other checks, our DFT code's and VASP's sizes differed by over a quarter at 3 of 36 sites of Pd.", "At Pd1 and Pd2, a coarser mesh of k-points may change the gradient by up to a quarter, or by 0.04 × 10²¹ V/m² where it is small.", "Where the asymmetry is near 1, Vzz's sign and axis say little.", "The remaining notes are on the crystal's structure and ground state.", "The magnetic order is undecided, since the lowest states are too close to rank with confidence. DFT often gives a metal weak moments that the real one lacks, so this one's may not be real.", "The moments vanish in a run with spin–orbit coupling, so the magnetic order that is given may exist only without it."]}, "run_times": {"this_property": ["Our DFT code, r²SCAN single point with electric field gradients (19 atoms, 756 k-points, spin-polarised): 3.5 min on 16 vCPUs (Intel Xeon).", "Our DFT code, r²SCAN single point with electric field gradients on a coarser k-mesh as a check (19 atoms, 320 k-points, spin-polarised): 3.5 min on 16 vCPUs (Intel Xeon).", "Our DFT code, r²SCAN single point (19 atoms, 320 k-points, spin-polarised): 2.4 min on 16 vCPUs (Intel Xeon).", "Together these used 2.5 vCPU-hours."]}}